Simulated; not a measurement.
{"formula": "Rb2SrP2O7", "space_group": "C2/c", "property": "Seebeck coefficient against doping and temperature", "of": {"carriers": "holes"}, "method": {"name": "Boltzmann equation at a constant relaxation time, on HSE06's bands with spin–orbit coupling, as our own script fitted them to its levels and r²SCAN's", "program": "The DFT code and BoltzTraP2 26.3.1", "known_error": "In our only tests with gaps over 1 eV in r²SCAN, on three oxides and TiCoSb, whose gaps reach 2.2 eV, it fell short of all 14 measured coefficients, typically by a third. Our checks add no k-points between the lines that a note describes, so a value can occasionally be off by several times what they show, above all where many bands cross near an edge, as in a supercell."}, "notes": ["Each mass is that of one parabolic band with as many holes and the same conductivity or Seebeck coefficient.", "The values without an axis are for grains of all orientations side by side. In so low a symmetry the axes are the conductivity's principal ones, which are found anew at each doping and temperature.", "While one sign of carrier conducts, the coefficient depends on how the relaxation time changes with energy, and not on its length. The second set of values has scattering in proportion to the density of states, which in doped crystals missed measurements by more, nearly always falling short, and sometimes had the wrong sign.", "Doping only moves the Fermi level in the static crystal's bands, which is crude at 10²¹ per cm³. Phonon drag and polarons are left out, and whether the crystal can be so doped or so heated isn't calculated.", "The remaining notes are on the crystal's structure and ground state.", "The gap in r²SCAN is typically 20 to 30% too narrow, by our tests."], "caution": "Some of these results are doubtful; see the notes after them.", "values": {"net_doping_per_cm3": [1e+18, 1e+19, 1e+20, 1e+21], "seebeck_coefficient_microvolt_per_K": {"300 K": [704, 506, 311, 137], "600 K": [792, 594, 396, 203], "900 K": [825, 627, 429, 230]}, "seebeck_coefficient_with_scattering_by_density_of_states_microvolt_per_K": {"300 K": [641, 443, 248, 74], "600 K": [735, 536, 339, 148], "900 K": [784, 586, 387, 192]}, "seebeck_coefficient_by_axis_microvolt_per_K": {"best conducting": {"300 K": [702, 504, 309, 135], "600 K": [790, 591, 394, 200], "900 K": [823, 625, 427, 229]}, "second": {"300 K": [704, 506, 310, 131], "600 K": [787, 588, 391, 197], "900 K": [821, 622, 424, 226]}, "third": {"300 K": [735, 538, 352, 234], "600 K": [854, 656, 458, 261], "900 K": [867, 669, 470, 270]}}, "conductivity_over_relaxation_time_1e18_per_ohm_m_s": {"300 K": [0.005, 0.05, 0.49, 4.0], "600 K": [0.0031, 0.031, 0.31, 2.8], "900 K": [0.0022, 0.022, 0.22, 2.0]}, "conductivity_over_relaxation_time_by_axis_1e18_per_ohm_m_s": {"best conducting": {"300 K": [0.0076, 0.075, 0.74, 6.0], "600 K": [0.0047, 0.046, 0.46, 4.1], "900 K": [0.0032, 0.032, 0.32, 2.9]}, "second": {"300 K": [0.0069, 0.069, 0.67, 5.6], "600 K": [0.0042, 0.042, 0.41, 3.7], "900 K": [0.0029, 0.029, 0.28, 2.6]}, "third": {"300 K": [0.00052, 0.0052, 0.05, 0.47], "600 K": [0.00053, 0.0053, 0.053, 0.54], "900 K": [0.00047, 0.0047, 0.047, 0.46]}}, "fermi_level_below_the_valence_band_top_eV": {"300 K": [-0.15, -0.09, -0.03, 0.05], "600 K": [-0.37, -0.25, -0.13, 0.0], "900 K": [-0.61, -0.43, -0.25, -0.07]}, "conductivity_mass_in_electron_masses": {"300 K": [5.6, 5.7, 5.8, 7.0], "600 K": [9.0, 9.0, 9.1, 10], "900 K": [13, 13, 13, 14]}, "seebeck_mass_in_electron_masses": {"300 K": [5.1, 5.1, 5.2, 5.4], "600 K": [5.1, 5.1, 5.0, 4.9], "900 K": [4.4, 4.4, 4.3, 4.2]}, "highest_power_factor_over_relaxation_time_1e10_W_per_m_K2_s": {"300 K": 7.6, "600 K": 11, "900 K": 11}, "doping_at_that_power_factor_per_cm3": {"300 K": 7e+20, "600 K": 1e+21, "900 K": 1e+21}, "seebeck_coefficient_at_that_power_factor_microvolt_per_K": {"300 K": 157, "600 K": 203, "900 K": 230}, "gap_of_these_bands_eV": 6.59}, "structure": {"cell": {"a": 10.293, "b": 5.884, "c": 13.477, "beta": 107.02}, "sites": [["Rb", "8f", 0.149, 0.2182, 0.6664], ["Sr", "4c", 0.25, 0.25, 0], ["P", "8f", 0.0268, 0.2743, 0.3648], ["O", "4e", 0, 0.1575, 0.25], ["O", "8f", 0.1007, 0.5023, 0.8643], ["O", "8f", 0.115, 0.3058, 0.1234], ["O", "8f", 0.1103, 0.0943, 0.4357]], "relaxed_in": "r²SCAN", "starting_structure": "a measured one from the Crystallography Open Database"}, "ground_state": {"method": "r²SCAN", "program": "dft", "energy_above_hull_meV_per_atom": 0, "magnetic_order": "none"}, "notes_on_the_results": {"notes": ["The holes are so heavy that they may hop rather than move in bands, which the calculation assumes.", "The bands are r²SCAN's, corrected by a fit to HSE06's own levels at 36 k-points. Near the edges the fit misses a point that is left out of it by about 1 meV, on average.", "The bands have a gap of 6.59 eV, against a gap of 5.53 eV in r²SCAN with spin–orbit coupling.", "The sums count the calculated bands' states within 1.2 eV of the band edges, with BoltzTraP2's limit on the Fermi function's argument (fd._FD_XMAX) set to 60. For the second set, our script finds the mean squared velocity at each energy in bins of 0.005 meV, on up to eight randomly shifted k-meshes.", "BoltzTraP2 interpolated the bands from 897 k-points that symmetry leaves distinct, and misses further points near the edges by about 1 meV. The crystal's lattice planes lie up to 12.9 Å apart, so each k-point near a band edge was put on a line of 16 across the zone, at right angles to those planes. As a check, the sums were repeated with lines of half as many, and with a Fourier series that is smoother from one line to the next, each time with other random shifts. That changes the given tables of Seebeck coefficients and conductivities by 3% or less, with a coefficient's size taken as at least 86 μV/K and at most 500.", "The highest power factor is sought among the dopings of 10¹⁷ to 10²¹ per cm³ that give the coefficient the carriers' own sign, and leave the Fermi level within 0.5 eV of the gap. At 600 and 900 K it is still rising at one of those limits."]}, "run_times": {"this_property": ["r²SCAN+SOC single point with band energies, 4 runs (24 atoms, 30 k-points): from 24 s (bands at 5 k-points) to 90 s (bands at 65 k-points) on 16 vCPUs (Intel Xeon), summing to 3.1 min.", "Gaussian-process model of a hybrid's correction to the bands, 3 runs: 1 to 2 s each on 4 vCPUs (AMD EPYC), summing to 4 s.", "HSE06+SOC single point with band energies, 3 runs (24 atoms, 15 k-points, light settings): from 98 s (bands at 9 k-points) to 3.1 min (bands at 12 k-points) on 32 vCPUs (Intel Xeon), summing to 7.0 min.", "r²SCAN+SOC single point with band energies, 9 runs (24 atoms, 30 k-points): from 67 s (bands at 91 k-points) to 6.0 min (bands at 92 k-points) on 16 vCPUs (Intel Xeon), summing to 27 min.", "BoltzTraP2, band interpolation and Boltzmann transport, 3 runs (24 atoms, 14 bands): from 27 s (453 irreducible k-points) to 47 s (897 irreducible k-points) on 4 vCPUs (AMD EPYC), summing to 1.9 min.", "Together these used 12 vCPU-hours."]}}